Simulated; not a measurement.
{"formula": "Mg2ScNbO6", "space_group": "R3", "property": "effective masses", "method": {"name": "r²SCAN without spin–orbit coupling or phonons, as the bare bands' conductivity masses, averaged over each edge's carriers at 300 K", "program": "The DFT code and BoltzTraP2 26.3.1"}, "notes": ["A carrier's mass is the harmonic mean over directions.", "The distance to the next band is the least at one k-point, among the states within 0.1 eV of the edge.", "Coordinates of k are in the reciprocal axes of the conventional cell.", "The remaining notes are on the crystal's structure and ground state.", "In a wide-gap oxide of Ti, V, Nb, Ta, Mo or W, the gap in r²SCAN is typically 0 to 15% below the measured edge of absorption, by our tests."], "caution": "Some of these results are doubtful; see the notes after them.", "structure": {"cell": {"a": 5.201, "c": 14.048}, "sites": [["Mg", "3a", 0, 0, 0], ["Mg", "3a", 0, 0, 0.4969], ["Sc", "3a", 0, 0, 0.7118], ["Nb", "3a", 0, 0, 0.2074], ["O", "9b", 0.0324, 0.3447, 0.2696], ["O", "9b", 0.0401, 0.6702, 0.7735]], "relaxed_in": "r²SCAN", "starting_structure": "a calculated one from the Alexandria database"}, "values": {"electron_mass_mₑ": 4.0, "electron_masses_by_direction_mₑ": {"in the ab plane": 3.7, "along c": 4.7}, "electron_density_of_states_mass_mₑ": 14, "effective_density_of_conduction_states_at_300_K_per_cm3": 1.3e+21, "conduction_bottom_at": "near k = (0.4, 0.24, 0)", "distance_to_the_next_conduction_band_eV": 0.01, "hole_mass_mₑ": 2.7, "hole_masses_by_direction_mₑ": {"in the ab plane": 2.6, "along c": 2.9}, "hole_density_of_states_mass_mₑ": 4.2, "effective_density_of_valence_states_at_300_K_per_cm3": 2.2e+20, "valence_top_at": "near k = (0, 0, 0.59)", "distance_to_the_next_valence_band_eV": 0.0}, "ground_state": {"method": "r²SCAN", "program": "dft", "energy_above_hull_meV_per_atom": 21, "magnetic_order": "none"}, "notes_on_the_results": {"on_the_method": {"known_error": "We have no test on bands as narrow as its electrons', whose masses depend strongly on the functional, and whose real carriers often hop as small polarons, while in our tests the holes' masses of nine semiconductors were 13% off HSE06's."}}, "run_times": {"this_property": ["r²SCAN single point with band energies, 2 runs (10 atoms, 98 k-points): 6 s (bands at 1 k-point) and 9 s (bands at 78 k-points) on 4 vCPUs (AMD EPYC).", "r²SCAN single point with band energies, 4 runs (10 atoms, 98 k-points): from 8 s (bands at 281 k-points) to 11 s (bands at 320 k-points) on 16 vCPUs (AMD EPYC), summing to 39 s.", "BoltzTraP2, band interpolation and Boltzmann transport (10 atoms, 6 bands, 583 irreducible k-points): 12 s on 4 vCPUs (Intel Xeon).", "Together these used 12 vCPU-minutes."]}}